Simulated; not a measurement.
{"formula": "Ge2Ta2O8(SO4)", "space_group": "Cc", "property": "spin–orbit splittings at the band edges", "method": {"name": "r²SCAN with spin–orbit coupling", "program": "dft", "known_error": "In our tests on 11 semiconductors with no atom heavier than tellurium, r²SCAN's split-off energies were typically 5% under the measured ones (in Carrier and Wei, arXiv:cond-mat/0403409), while its gaps are usually too narrow, and its spin splittings have had only one test against measurement (Sakano et al., arXiv:1205.3005)."}, "notes": ["The bands, and so the gap, were made self-consistent with spin–orbit coupling, with no atom moved.", "Coordinates of k are in the reciprocal axes of the conventional cell.", "The remaining notes are on the crystal's structure and ground state.", "In a wide-gap oxide of Ti, V, Nb, Ta, Mo or W, the gap in r²SCAN is typically 0 to 15% below the measured edge of absorption, by our tests.", "With spin–orbit coupling a gap in r²SCAN is usually too narrow, so it needn't be nearer the real one than the gap without."], "caution": "The crystal's structure or ground state is in some doubt; see the notes after the results.", "values": {"r²SCAN_gap_without_the_coupling_eV": 4.69, "r²SCAN_gap_with_the_coupling_eV": 4.58, "valence_top_at": "Γ", "conduction_bottom_at": "near k = (0.42, 0, −0.33)", "valence_spin_splitting_meV": 0, "valence_spin_splitting_coefficient_α_eV_Å": "under 0.05", "conduction_spin_splitting_meV": 100}, "structure": {"cell": {"a": 15.599, "b": 8.957, "c": 9.35, "beta": 126.04}, "sites": [["Ge", "4a", 0, 0.0316, 0], ["Ge", "4a", 0.1438, 0.3919, 0.517], ["Ta", "4a", 0.1202, 0.2514, 0.841], ["Ta", "4a", 0.3889, 0.2609, 0.6722], ["S", "4a", 0.3609, 0.1065, 0.0084], ["O", "4a", 0.0221, 0.3272, 0.3392], ["O", "4a", 0.0769, 0.0875, 0.6758], ["O", "4a", 0.0759, 0.14, 0.963], ["O", "4a", 0.1537, 0.3694, 0.7096], ["O", "4a", 0.1509, 0.4189, 0.9887], ["O", "4a", 0.2383, 0.2861, 0.5216], ["O", "4a", 0.2721, 0.1789, 1.0027], ["O", "4a", 0.3541, 0.0544, 0.5296], ["O", "4a", 0.3494, 0.1347, 0.8448], ["O", "4a", 0.4093, 0.428, 0.8103], ["O", "4a", 0.4223, 0.3532, 0.5327], ["O", "4a", 0.4591, 0.1689, 0.1651]], "relaxed_in": "r²SCAN", "starting_structure": "a guess, made by putting other elements into another crystal's structure, and relaxing or resizing it with learned potentials"}, "ground_state": {"method": "r²SCAN", "program": "dft", "energy_above_hull_meV_per_atom": 5, "magnetic_order": "none"}, "notes_on_the_results": {"notes": ["Without the coupling, neither edge is a threefold level that lies clear of the other bands, so no split-off energy is given.", "Spins at the valence edge: the band's two branches lie within 1 meV of each other. Near Γ they have no splitting that is linear in k, or one with a coefficient under 0.05 eV Å. The fit gives about 0.011, which is too small to be resolved here.", "Spins at the conduction edge: the band's two branches lie 101 meV apart, with their spins along [0 1 0]. The edge is a valley away from the k-points at which time reversal makes them meet, so it has no linear coefficient. Of such points the band comes nearest to the edge at the zone-boundary point k = (0.5, 0.5, −0.5), 44 meV higher, near which its branches part by 2αk, with α of 0.25 eV Å roughly along [0 3 2], 0.15 roughly along [1 3 −3], and 0.06 at right angles to both.", "The remaining notes are on the crystal's structure and ground state.", "The ground state's band edges weren't searched for again with spin–orbit coupling, so its gap with that may be too wide."]}, "run_times": {"this_property": ["r²SCAN+SOC single point with band energies (34 atoms, 24 k-points, with a search for the band edges over many further k-points): 2.4 min on 16 vCPUs (AMD EPYC)."]}}